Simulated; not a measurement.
{"formula": "BaSrTi2O6", "space_group": "Fm-3m", "property": "the gap in a hybrid made for molecules, with unscreened exchange at long range", "method": {"name": "a long-range corrected hybrid, starting from the crystal as relaxed in r²SCAN", "program": "dft", "settings": {"hybrid": "CAM-B3LYP"}, "run_in": "CAM-B3LYP", "as_run": ["The DFT code calculated the crystal as relaxed in r²SCAN, with no atom moved, in CAM-B3LYP, which has 19% exact exchange at short range and 65% at long range, with parameters fitted to molecules."], "in_general": "CAM-B3LYP (Yanai et al., 2004) and LC-ωPBE (Vydrov and Scuseria, 2006) lack a crystal's screening. Spin–orbit coupling and zero-point motion are left out. Allowing for those, in our tests CAM-B3LYP's gaps were 1 to 3 eV too wide in semiconductors and main-group oxides, and LC-ωPBE's 4 to 5, reaching 5 and 7 with partly filled d shells. CAM-B3LYP was within about 1 eV in alkali halides and alkaline-earth fluorides. The DFT code gives the levels and the moments. Our own scripts find the band edges, taking levels between the k-mesh's points from a like hybrid of shorter range.", "caveats": ["The real crystal has Ba and Sr at random. This is an ordered cubic model of it, in which they alternate."]}, "notes": ["The DFT code calculated the crystal as relaxed in r²SCAN, with no atom moved, in CAM-B3LYP, which has 19% exact exchange at short range and 65% at long range, with parameters fitted to molecules."], "structure": {"cell": {"a": 7.905}, "sites": [["Ba", "4a", 0, 0, 0], ["Sr", "4b", 0.5, 0.5, 0.5], ["Ti", "8c", 0.25, 0.25, 0.25], ["O", "24d", 0, 0.25, 0.25]], "relaxed_in": "r²SCAN", "starting_structure": "a guess, made by putting Sr on some of the Ba sites of a supercell of BaTiO3"}, "values": {"band_gap_by_CAM-B3LYP_in_eV": 6.34}, "notes_on_the_results": {"notes": ["Band gap (CAM-B3LYP): 6.34 eV, direct, at Γ. r²SCAN's own gap is 2.21 eV, and direct."]}, "run_times": {"this_calculation": ["CAM-B3LYP single point (10 atoms, 4×4×4 k-mesh): 20 s on 16 vCPUs (Intel Xeon)."]}}